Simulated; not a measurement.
{"step": "cyclo[C(CH2CH3)CHCH(O)CHCH]* → (EtCp)* + O*", "abbreviations": {"EtCp": "ethylcyclopentadienyl, C7H9"}, "face": "Ru(10-11)", "about": "Part of a network of reactions for the thermal atomic layer deposition of Ru on itself. The slab was cut from the crystal at rev-vdW-DF2's lattice (a = 2.711, c = 4.276 Å), and is 6.5 Å thick, with its lowest 50% of atoms held. In rev-vdW-DF2 its surface energy is 10% above that of the lowest face that was tried, (0001). In rev-vdW-DF2's tests of this slab with Cl, CO and an adatom, a finer k-mesh than the energies' moved an energy of adsorption by up to 0.02 eV (1.0%), a wider cell (where the site was the same) by 0.008 eV (0.4%), and more held layers by 0.09 eV (4.8%), where the percentages are of those energies' mean size.", "method": "Plane-wave PAW DFT in our DFT code. rev-vdW-DF2 made the structures and vibrations, from starts that learned potentials proposed, and r²SCAN+rVV10, optB88-vdW and RPBE are single points on those structures. optB88-vdW is close kin to rev-vdW-DF2, so their agreement shows little, and RPBE has no dispersion, so it binds large fragments too weakly. A star marks what is adsorbed. Each fragment is alone in its cell on a clean face, where a film that grows is crowded and rough. Energies are electronic, with no zero-point energy unless they say so. The slab is Ru56, with its lowest 28 atoms held, in a cell of 0.93 nm² by 25 Å, with a dipole correction. Its k-mesh is 2×2 shifted for structures and 3×3 for energies, which are extrapolated from a Gaussian smearing of 0.2 eV. Each energy had a search for lower electronic states. rev-vdW-DF2's also tested for a magnet, and the other methods have spin only where it found one. Wavenumbers are with the slab held still, so by the reduced mass the stretch of a bond to one of its atoms is too low, by up to about half where that atom is much the lighter. Reactants and products are each at their lowest found, and apart, from runs that aren't among those timed here. Atoms count as bonded within 1.22 times the sum of their covalent radii plus 0.1 Å, and hollows of different stacking aren't told apart.", "search": "The learned potential PET-MAD began 18 scans and 40 guesses with the bonds half made, and refined the lowest, which it also tried at 24 other places. Another learned potential climbed from 32 copies of the lowest tops. DFT tried 4 of the lowest paths, and a lower one may exist. Moves between sites and conformers are taken to be faster than the step. One calculator jumped between all these structures, which is the likely cause of any warning on its trajectory's energy.", "known_errors": ["Against 15 barriers of small molecules on Ru, Rh, Ir and NiAl, derived from measurements (three are those of functionals that match molecular beams, one of them RPBE), the mean absolute error was 0.41 eV (46% of the mean size) in rev-vdW-DF2, 0.50 (55%) in r²SCAN+rVV10, 0.35 (39%) in optB88-vdW and 0.16 (18%) in RPBE. On average rev-vdW-DF2 put the 7 from the gas 0.56 eV (77%) too low, the 5 splittings on the surface 0.29 eV (31%) too low and the 3 recombinations 0.28 eV (22%) too high. In rev-vdW-DF2, 29 differences between them of over 0.2 eV (0.87 on average) were 58% off, and 86% had the right sign. So rev-vdW-DF2 missed our pass mark (0.2 eV and 25%, with differences under 50% off and 85% right in sign). RPBE met it. Trends between faces are barely tested. No measured case had a halogen, a precursor or a large ligand, or was on Mo or a silicide.", "A random 162 steps were searched again on PET-MAD alone, about three times as hard and from another seed. In rev-vdW-DF2 its top was over 0.1 eV lower (about 14% of a typical barrier) in 24, and that much higher in 11. Only 10 of the lower ones were converged saddles that lead to the products, and those were at most 0.5 eV lower.", "As a test of the program alone, VASP made r²SCAN+rVV10 single points on the same structures for 1099 steps of smaller fragments without spin. Its barriers differed from our DFT code's by a mean 0.004 eV (0.6% of their mean size), and by at most 0.03."], "outcome": "The top is a saddle that was converged on DFT's forces, with a negative curvature along its mode. DFT relaxations from its two sides gave the structures before and after it. Those could stop at 0.05 eV/Å, so either may be a shelf and no true minimum.", "top_above_the_reactants_eV": {"rev-vdW-DF2": 0.54, "r²SCAN+rVV10": 0.65, "optB88-vdW": 0.47, "RPBE": 0.25, "range": "0.40 eV, 84% of their mean size (0.18 eV without RPBE)"}, "reaction_energy_eV": {"rev-vdW-DF2": -1.22, "r²SCAN+rVV10": -1.32, "optB88-vdW": -1.11, "RPBE": -1.14, "range": "0.21 eV, 18% of their mean size (0.21 eV without RPBE)", "signs": "agree"}, "rates": {"about": "By transition-state theory, at kT/h over the highest in free energy of the top and the two sides, with no tunnelling, diffusion or count of equivalent paths. Where two fragments meet, a constant is per site, and is to be multiplied by both coverages. The adsorbate's atoms vibrate harmonically on a rigid slab, with imaginary modes and those under 50 cm⁻¹ raised to that, which understates the entropy of what is loosely bound.", "°C": [200, 300, 400], "forward": {"rev-vdW-DF2_zero_point_change_to_the_top_eV": -0.02, "rev-vdW-DF2_prefactor_over_the_top_at_300_°C_per_s": "1.8e+13", "log10_rate_constant_per_s": {"rev-vdW-DF2": [7.6, 8.6, 9.4], "r²SCAN+rVV10": [6.4, 7.7, 8.6], "optB88-vdW": [8.3, 9.3, 9.9], "RPBE": [10.7, 11.2, 11.6], "range": [4.3, 3.5, 3.0], "range_without_RPBE": [1.9, 1.6, 1.3]}}, "backward": {"rev-vdW-DF2_zero_point_change_to_the_top_eV": 0.08, "rev-vdW-DF2_prefactor_over_the_top_at_300_°C_per_s": "2.0e+13", "log10_rate_constant_per_s": {"rev-vdW-DF2": [-6.4, -2.9, -0.5], "r²SCAN+rVV10": [-8.6, -4.7, -2.0], "optB88-vdW": [-4.4, -1.3, 0.9], "RPBE": [-2.4, 0.4, 2.3], "range": [6.2, 5.1, 4.3], "range_without_RPBE": [4.2, 3.4, 2.9]}}}, "in_rev-vdW-DF2": {"apart": {"cyclo[C(CH2CH3)CHCH(O)CHCH]*": "C to 1 Ru (×4); O to 2 Ru", "(EtCp)*": "C to 1 Ru (×3); C to 2 Ru (×2)", "O*": "O to 3 Ru"}, "along_the_path": {"before": {"eV_against_the_top_on_the_structures_mesh": -0.31, "parting_C13–O15_Å": 1.47, "bonded": "C to 1 Ru (×4); O to 2 Ru"}, "top": {"eV_against_the_top_on_the_structures_mesh": 0.0, "parting_C13–O15_Å": 1.9, "bonded": "C to 1 Ru (×4); O to 3 Ru"}, "after": {"eV_against_the_top_on_the_structures_mesh": -1.45, "parting_C13–O15_Å": 3.2, "bonded": "C to 1 Ru (×4); C to 2 Ru; O to 3 Ru"}}, "at_the_top": {"bonds_to_the_slab_Å": {"C8–Ru(s)": [2.17], "C9–Ru(s)": [2.17], "C11–Ru(s)": [2.23], "O15–Ru(s)": [2.05, 2.05, 2.16], "C16–Ru(s)": [2.23]}, "own_bonds_Å": {"C1–C5": 1.54, "C5–C8": 1.51, "C8–C9": 1.5, "C9–C11": 1.45, "C11–C13": 1.46, "C8–C16": 1.46, "C13–C16": 1.46}, "bader_charge_e": -0.97, "bader_charges_e": {"C1": 0.03, "C5": 0.06, "C8": -0.1, "C9": -0.14, "C11": -0.13, "C13": 0.13, "O15": -0.86, "C16": -0.14}, "work_function_eV": {"clean": 5.2, "with_it": 4.2}, "d_band_centre_of_the_bonded_atoms_when_clean_eV": -1.38, "largest_move_of_a_slab_atom_Å": 0.17, "wavenumbers_cm-1": "383i 64 81 100 147 160 206 223 309 319 328 383 403 454 568 593 653 729 763 773 806 827 861 930 949 966 1008 1024 1031 1032 1129 1179 1232 1261 1279 1289 1322 1350 1363 1420 1442 1450 2903 2939 2945 3008 3012 3053 3056 3083 3099", "structure_Å": "C1 0.00 0.00 4.42; H2 0.95 -0.38 4.83; H3 -0.82 -0.52 4.93; H4 -0.07 1.07 4.66; C5 -0.07 -0.24 2.90; H6 -1.05 0.10 2.52; H7 -0.01 -1.32 2.69; C8 1.03 0.50 2.17; C9 1.02 2.00 2.13; H10 0.18 2.56 2.54; C11 2.39 2.46 2.24; H12 2.67 3.43 2.64; C13 3.24 1.29 2.46; H14 4.01 1.30 3.24; O15 4.65 1.30 1.18; C16 2.43 0.10 2.24; H17 2.74 -0.87 2.64; Ru(s) 1.62 -0.09 0.17; Ru(s) 1.63 2.66 0.16; Ru(s) 4.24 2.68 -0.28; Ru(s) 4.24 -0.09 -0.28; Ru(s) 6.49 1.29 0.04"}}, "run_times": ["a search for a fragment's poses with the learned potential PET-MAD (73 atoms): 650 s on 16 vCPUs (AMD EPYC).", "a search for a step's saddles with the learned potential PET-MAD (73 atoms): 480 s on 16 vCPUs (AMD EPYC).", "rev-vdW-DF2 search for a saddle and its ends in our DFT code, with the learned potential PET-MAD choosing the steps, 2 runs (73 atoms): 315 to 768 s each on 16 vCPUs (AMD EPYC, Intel Xeon).", "rev-vdW-DF2 relaxation of a slab in our DFT code (56 atoms): 27 s on 16 vCPUs (AMD EPYC).", "rev-vdW-DF2 single point on a slab in our DFT code, with a search for lower electronic states, 3 runs (56 to 73 atoms): 19 to 607 s each on 16 vCPUs (AMD EPYC, Intel Xeon).", "r²SCAN+rVV10 single point on a slab in our DFT code, with a search for lower electronic states, 2 runs (56 to 73 atoms): 107 to 138 s each on 16 vCPUs (AMD EPYC).", "optB88-vdW single point on a slab in our DFT code, with a search for lower electronic states, 2 runs (56 to 73 atoms): 68 to 69 s each on 16 vCPUs (Intel Xeon).", "RPBE single point on a slab in our DFT code, with a search for lower electronic states, 2 runs (56 to 73 atoms): 29 to 64 s each on 16 vCPUs (AMD EPYC, Intel Xeon).", "searches for saddles and their ends with a learned potential, and not DFT (73 atoms): 20 s on one shared H100.", "rev-vdW-DF2 force constants of an adsorbate by finite differences in our DFT code, 3 runs (73 atoms): 385 to 675 s each on 16 vCPUs (AMD EPYC, Intel Xeon)."]}